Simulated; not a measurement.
{"material": "amorphous La₀.₉Sn₀.₁O₁.₅₅ on GaN", "family": "amorphous insulators on GaN and silicon carbide", "design": {"channel": "GaN", "host": "La", "guest": "Sn", "share": 0.1, "nitrogen": 0}, "what": "one periodic stack of amorphous La₀.₉Sn₀.₁O₁.₅₅ and GaN(0001), with two interfaces", "formula": "Ga120La34Sn4H18N120O68", "method": "Quenched from the melt with the learned potential PET-MAD, and partly relaxed in r²SCAN with the channel's inner planes held. The barriers use this stack's line-up, HSE06 edges for the channel, and dielectric-dependent PBE0 edges for the vibrating glass. The channel is two mirrored halves, whose backs are capped with hydrogen and face each other across a gap.", "check_against_measurements": {"summary": "Barriers for holes were compared with 18 photoemission values from three groups, mostly of simple oxides on GaN. A change of insulator within one group's values was 0.63 eV off, against 1.03 eV for predicting no change, but among the metal oxides alone it was hardly better than predicting no change. Barriers for electrons failed the same check (1.6 eV off, no better than no change), and oxynitrides, the interface's own dipole and the other properties are unchecked.", "properties": {"barrier for holes": {"bar": "missed, with an error in a change of 0.63 eV, where 0.5 was allowed and predicting no change gives 1.03", "least_change_taken_as_resolved": "0.65 eV"}}, "failed": {"barrier for electrons": "an error in a change of 1.63 eV, against a bar of 0.50 and 1.60 for predicting no change"}}, "known_limit": "Against 12 measured cases on GaN and SiC, ten of this method's conduction edges were within about 0.8 eV, as often high as low. MgO's was about 3 eV too low, and that of an oxide of Al and Ti 1.5 eV too high. So a change in the barrier for electrons between insulators was no better than predicting none.", "caveats": ["By our own rule, a cell is partly crystallised if its cations' strongest Bragg peak is over half a perfect crystal's. Glassy ones have 0.15 to 0.4 of it, and some lie between.", "The hybrid's gaps of these glasses can miss those of real films by about 2 eV either way. Silica's is 9.9 eV against a measured 8.9 (Afanas'ev and Stesmans, 2000), and MgO's barriers on GaN are 2.3 eV for holes and 0.1 for electrons, against a measured 1.2 and 2.8 (Supardan and colleagues, 2019)."], "against_photoemission": "This very pair wasn't compared. In the check's La₂O₃ on GaN, the barrier for holes is 0.97 eV below one group's measured value. This design may miss by another amount.", "quench_ps": 13.8, "partly_crystallised": false, "strongest_bragg_peak_of_the_cations": 0.378, "barriers_ev": {"electrons": 1.766, "holes": -0.129}, "r2scan_gap_at_one_k_point_ev": 1.871, "largest_force_left_ev_angstrom": 0.053, "structure_from_learned_potential": {"lattice_angstrom": [[9.567, 5.524, 0.0], [-9.567, 5.524, 0.0], [0.0, 0.0, 47.081]], "sites_fractional": [["Ga", 0.0021, 0.5014, 0.5871], ["Ga", 0.1576, 0.8275, 0.5955], ["Ga", 0.9986, 0.0022, 0.5969], ["Ga", 0.1754, 0.3336, 0.5987], ["Ga", 0.334, 0.6689, 0.5951], ["Ga", 0.3366, 0.1631, 0.5974], ["Ga", 0.5012, 0.4992, 0.5876], ["Ga", 0.666, 0.8345, 0.5967], ["Ga", 0.4982, 0.9954, 0.5953], ["Ga", 0.6711, 0.3354, 0.5976], ["Ga", 0.8329, 0.6679, 0.5986], ["Ga", 0.8352, 0.1692, 0.5967], ["N", 0.1679, 0.6682, 0.5805], ["N", 0.3289, 0.994, 0.5827], ["N", 0.1704, 0.1665, 0.5837], ["N", 0.3343, 0.5005, 0.5819], ["N", 0.5005, 0.8325, 0.5814], ["N", 0.503, 0.332, 0.5824], ["N", 0.6686, 0.6672, 0.5823], ["N", 0.8329, 0.0016, 0.5826], ["N", 0.666, 0.1673, 0.583], ["N", 0.8337, 0.5022, 0.5828], ["N", 0.9946, 0.8334, 0.5824], ["N", 0.0077, 0.3355, 0.5826], ["Ga", 0.1688, 0.6692, 0.5392], ["Ga", 0.3328, 0.9992, 0.541], ["Ga", 0.1671, 0.1662, 0.5417], ["Ga", 0.3312, 0.4997, 0.5399], ["Ga", 0.5008, 0.8338, 0.5405], ["Ga", 0.5, 0.3306, 0.5401], ["Ga", 0.6692, 0.6693, 0.5402], ["Ga", 0.8335, 0.0001, 0.5412], ["Ga", 0.6667, 0.1664, 0.5413], ["Ga", 0.8309, 0.5005, 0.5402], ["Ga", 0.9992, 0.8338, 0.5411], ["Ga", 0.0009, 0.331, 0.5402], ["N", 0.0, 0.5, 0.5272], ["N", 0.1667, 0.8333, 0.5272], ["N", 0.0, 0.0, 0.5272], ["N", 0.1667, 0.3333, 0.5272], ["N", 0.3333, 0.6667, 0.5272], ["N", 0.3333, 0.1667, 0.5272], ["N", 0.5, 0.5, 0.5272], ["N", 0.6667, 0.8333, 0.5272], ["N", 0.5, 0.0, 0.5272], ["N", 0.6667, 0.3333, 0.5272], ["N", 0.8333, 0.6667, 0.5272], ["N", 0.8333, 0.1667, 0.5272], ["Ga", 0.0, 0.5, 0.4856], ["Ga", 0.1667, 0.8333, 0.4856], ["Ga", 0.0, 0.0, 0.4856], ["Ga", 0.1667, 0.3333, 0.4856], ["Ga", 0.3333, 0.6667, 0.4856], ["Ga", 0.3333, 0.1667, 0.4856], ["Ga", 0.5, 0.5, 0.4856], ["Ga", 0.6667, 0.8333, 0.4856], ["Ga", 0.5, 0.0, 0.4856], ["Ga", 0.6667, 0.3333, 0.4856], ["Ga", 0.8333, 0.6667, 0.4856], ["Ga", 0.8333, 0.1667, 0.4856], ["N", 0.1667, 0.6667, 0.472], ["N", 0.3333, 1.0, 0.472], ["N", 0.1667, 0.1667, 0.472], ["N", 0.3333, 0.5, 0.472], ["N", 0.5, 0.8333, 0.472], ["N", 0.5, 0.3333, 0.472], ["N", 0.6667, 0.6667, 0.472], ["N", 0.8333, 1.0, 0.472], ["N", 0.6667, 0.1667, 0.472], ["N", 0.8333, 0.5, 0.472], ["N", 0.0, 0.8333, 0.472], ["N", 1.0, 0.3333, 0.472], ["Ga", 0.1667, 0.6667, 0.4305], ["Ga", 0.3333, 1.0, 0.4305], ["Ga", 0.1667, 0.1667, 0.4305], ["Ga", 0.3333, 0.5, 0.4305], ["Ga", 0.5, 0.8333, 0.4305], ["Ga", 0.5, 0.3333, 0.4305], ["Ga", 0.6667, 0.6667, 0.4305], ["Ga", 0.8333, 1.0, 0.4305], ["Ga", 0.6667, 0.1667, 0.4305], ["Ga", 0.8333, 0.5, 0.4305], ["Ga", 0.0, 0.8333, 0.4305], ["Ga", 1.0, 0.3333, 0.4305], ["N", 0.0, 0.5, 0.4169], ["N", 0.1667, 0.8333, 0.4169], ["N", 0.0, 0.0, 0.4169], ["N", 0.1667, 0.3333, 0.4169], ["N", 0.3333, 0.6667, 0.4169], ["N", 0.3333, 0.1667, 0.4169], ["N", 0.5, 0.5, 0.4169], ["N", 0.6667, 0.8333, 0.4169], ["N", 0.5, 0.0, 0.4169], ["N", 0.6667, 0.3333, 0.4169], ["N", 0.8333, 0.6667, 0.4169], ["N", 0.8333, 0.1667, 0.4169], ["Ga", 0.0, 0.5, 0.3753], ["Ga", 0.1667, 0.8333, 0.3753], ["Ga", 0.0, 0.0, 0.3753], ["Ga", 0.1667, 0.3333, 0.3753], ["Ga", 0.3333, 0.6667, 0.3753], ["Ga", 0.3333, 0.1667, 0.3753], ["Ga", 0.5, 0.5, 0.3753], ["Ga", 0.6667, 0.8333, 0.3753], ["Ga", 0.5, 0.0, 0.3753], ["Ga", 0.6667, 0.3333, 0.3753], ["Ga", 0.8333, 0.6667, 0.3753], ["Ga", 0.8333, 0.1667, 0.3753], ["N", 0.1667, 0.6667, 0.3617], ["N", 0.3333, 1.0, 0.3617], ["N", 0.1667, 0.1667, 0.3617], ["N", 0.3333, 0.5, 0.3617], ["N", 0.5, 0.8333, 0.3617], ["N", 0.5, 0.3333, 0.3617], ["N", 0.6667, 0.6667, 0.3617], ["N", 0.8333, 1.0, 0.3617], ["N", 0.6667, 0.1667, 0.3617], ["N", 0.8333, 0.5, 0.3617], ["N", 0.0, 0.8333, 0.3617], ["N", 1.0, 0.3333, 0.3617], ["H", 0.3333, 1.0, 0.34], ["H", 0.1667, 0.1667, 0.34], ["H", 0.3333, 0.5, 0.34], ["H", 0.5, 0.8333, 0.34], ["H", 0.6667, 0.6667, 0.34], ["H", 0.6667, 0.1667, 0.34], ["H", 0.8333, 0.5, 0.34], ["H", 0.0, 0.8333, 0.34], ["H", 1.0, 0.3333, 0.34], ["Ga", 0.9951, 0.4937, 0.9999], ["Ga", 0.171, 0.828, 0.9979], ["Ga", 0.0004, 0.9931, 0.0083], ["Ga", 0.1754, 0.3271, 0.0006], ["Ga", 0.3277, 0.6537, 0.0], ["Ga", 0.3364, 0.1573, 0.0011], ["Ga", 0.5044, 0.4934, 0.9998], ["Ga", 0.6604, 0.8202, 0.9976], ["Ga", 0.4981, 0.9913, 0.9974], ["Ga", 0.6648, 0.33, 0.0084], ["Ga", 0.832, 0.6642, 0.9988], ["Ga", 0.8434, 0.1632, 0.9984], ["N", 0.1622, 0.6599, 0.0133], ["N", 0.3351, 0.9908, 0.0138], ["N", 0.1694, 0.158, 0.0148], ["N", 0.339, 0.4934, 0.0143], ["N", 0.4982, 0.8267, 0.0123], ["N", 0.4969, 0.3259, 0.0156], ["N", 0.6676, 0.6623, 0.0138], ["N", 0.8299, 0.9909, 0.0127], ["N", 0.6705, 0.1621, 0.0112], ["N", 0.8315, 0.4989, 0.0143], ["N", 0.0027, 0.8265, 0.0132], ["N", 0.0056, 0.3299, 0.013], ["Ga", 0.1667, 0.6663, 0.0548], ["Ga", 0.3335, 0.998, 0.055], ["Ga", 0.1687, 0.1677, 0.0565], ["Ga", 0.3346, 0.4999, 0.0553], ["Ga", 0.4995, 0.8321, 0.0542], ["Ga", 0.498, 0.3333, 0.0568], ["Ga", 0.6666, 0.6664, 0.0549], ["Ga", 0.8305, 0.9983, 0.0556], ["Ga", 0.6665, 0.1634, 0.0553], ["Ga", 0.8352, 0.5022, 0.0562], ["Ga", 0.0009, 0.8302, 0.0558], ["Ga", 0.0012, 0.3335, 0.0548], ["N", 0.0, 0.5, 0.0688], ["N", 0.1667, 0.8333, 0.0688], ["N", 0.0, 0.0, 0.0688], ["N", 0.1667, 0.3333, 0.0688], ["N", 0.3333, 0.6667, 0.0688], ["N", 0.3333, 0.1667, 0.0688], ["N", 0.5, 0.5, 0.0688], ["N", 0.6667, 0.8333, 0.0688], ["N", 0.5, 0.0, 0.0688], ["N", 0.6667, 0.3333, 0.0688], ["N", 0.8333, 0.6667, 0.0688], ["N", 0.8333, 0.1667, 0.0688], ["Ga", 0.0, 0.5, 0.1103], ["Ga", 0.1667, 0.8333, 0.1103], ["Ga", 0.0, 0.0, 0.1103], ["Ga", 0.1667, 0.3333, 0.1103], ["Ga", 0.3333, 0.6667, 0.1103], ["Ga", 0.3333, 0.1667, 0.1103], ["Ga", 0.5, 0.5, 0.1103], ["Ga", 0.6667, 0.8333, 0.1103], ["Ga", 0.5, 0.0, 0.1103], ["Ga", 0.6667, 0.3333, 0.1103], ["Ga", 0.8333, 0.6667, 0.1103], ["Ga", 0.8333, 0.1667, 0.1103], ["N", 0.1667, 0.6667, 0.1239], ["N", 0.3333, 1.0, 0.1239], ["N", 0.1667, 0.1667, 0.1239], ["N", 0.3333, 0.5, 0.1239], ["N", 0.5, 0.8333, 0.1239], ["N", 0.5, 0.3333, 0.1239], ["N", 0.6667, 0.6667, 0.1239], ["N", 0.8333, 1.0, 0.1239], ["N", 0.6667, 0.1667, 0.1239], ["N", 0.8333, 0.5, 0.1239], ["N", 0.0, 0.8333, 0.1239], ["N", 1.0, 0.3333, 0.1239], ["Ga", 0.1667, 0.6667, 0.1655], ["Ga", 0.3333, 1.0, 0.1655], ["Ga", 0.1667, 0.1667, 0.1655], ["Ga", 0.3333, 0.5, 0.1655], ["Ga", 0.5, 0.8333, 0.1655], ["Ga", 0.5, 0.3333, 0.1655], ["Ga", 0.6667, 0.6667, 0.1655], ["Ga", 0.8333, 1.0, 0.1655], ["Ga", 0.6667, 0.1667, 0.1655], ["Ga", 0.8333, 0.5, 0.1655], ["Ga", 0.0, 0.8333, 0.1655], ["Ga", 1.0, 0.3333, 0.1655], ["N", 0.0, 0.5, 0.1791], ["N", 0.1667, 0.8333, 0.1791], ["N", 0.0, 0.0, 0.1791], ["N", 0.1667, 0.3333, 0.1791], ["N", 0.3333, 0.6667, 0.1791], ["N", 0.3333, 0.1667, 0.1791], ["N", 0.5, 0.5, 0.1791], ["N", 0.6667, 0.8333, 0.1791], ["N", 0.5, 0.0, 0.1791], ["N", 0.6667, 0.3333, 0.1791], ["N", 0.8333, 0.6667, 0.1791], ["N", 0.8333, 0.1667, 0.1791], ["Ga", 0.0, 0.5, 0.2207], ["Ga", 0.1667, 0.8333, 0.2207], ["Ga", 0.0, 0.0, 0.2207], ["Ga", 0.1667, 0.3333, 0.2207], ["Ga", 0.3333, 0.6667, 0.2207], ["Ga", 0.3333, 0.1667, 0.2207], ["Ga", 0.5, 0.5, 0.2207], ["Ga", 0.6667, 0.8333, 0.2207], ["Ga", 0.5, 0.0, 0.2207], ["Ga", 0.6667, 0.3333, 0.2207], ["Ga", 0.8333, 0.6667, 0.2207], ["Ga", 0.8333, 0.1667, 0.2207], ["N", 0.1667, 0.6667, 0.2343], ["N", 0.3333, 1.0, 0.2343], ["N", 0.1667, 0.1667, 0.2343], ["N", 0.3333, 0.5, 0.2343], ["N", 0.5, 0.8333, 0.2343], ["N", 0.5, 0.3333, 0.2343], ["N", 0.6667, 0.6667, 0.2343], ["N", 0.8333, 1.0, 0.2343], ["N", 0.6667, 0.1667, 0.2343], ["N", 0.8333, 0.5, 0.2343], ["N", 0.0, 0.8333, 0.2343], ["N", 1.0, 0.3333, 0.2343], ["H", 0.3333, 1.0, 0.2559], ["H", 0.1667, 0.1667, 0.2559], ["H", 0.3333, 0.5, 0.2559], ["H", 0.5, 0.8333, 0.2559], ["H", 0.6667, 0.6667, 0.2559], ["H", 0.6667, 0.1667, 0.2559], ["H", 0.8333, 0.5, 0.2559], ["H", 0.0, 0.8333, 0.2559], ["H", 1.0, 0.3333, 0.2559], ["O", 0.1836, 0.6098, 0.9094], ["La", 0.1443, 0.4545, 0.8014], ["O", 0.3468, 0.9755, 0.8424], ["La", 0.9365, 0.2533, 0.8696], ["O", 0.655, 0.5538, 0.7382], ["O", 0.2934, 0.6106, 0.9627], ["O", 0.6695, 0.1305, 0.6831], ["La", 0.9103, 0.276, 0.7288], ["O", 0.1054, 0.7727, 0.633], ["O", 0.2188, 0.1806, 0.7232], ["La", 0.5369, 0.0597, 0.7278], ["O", 0.197, 0.0466, 0.9173], ["O", 0.5941, 0.8148, 0.6944], ["O", 0.3679, 0.2821, 0.8729], ["O", 0.1955, 0.2998, 0.9631], ["O", 0.4492, 0.4422, 0.6884], ["O", 0.0763, 0.2337, 0.9045], ["La", 0.2101, 0.7072, 0.8643], ["O", 0.6529, 0.8238, 0.6349], ["La", 0.4754, 0.6394, 0.6636], ["La", 0.7864, 0.0103, 0.6667], ["La", 0.6113, 0.3503, 0.8734], ["O", 0.9931, 0.9986, 0.6363], ["O", 0.254, 0.0096, 0.7668], ["O", 0.492, 0.9867, 0.6349], ["La", 0.8158, 0.5154, 0.768], ["O", 0.5425, 0.4682, 0.9627], ["La", 0.1157, 0.9191, 0.7251], ["La", 0.1035, 0.8228, 0.7974], ["O", 0.7141, 0.2277, 0.8509], ["La", 0.3883, 0.4411, 0.7356], ["La", 0.4333, 0.7524, 0.9282], ["O", 0.1521, 0.3872, 0.7505], ["O", 0.1639, 0.9466, 0.6761], ["O", 0.7447, 0.074, 0.9033], ["La", 0.2925, 0.8222, 0.6645], ["La", 0.6898, 0.4331, 0.6978], ["O", 0.0389, 0.7038, 0.753], ["O", 0.8933, 0.3741, 0.9053], ["O", 0.4989, 0.9883, 0.9577], ["O", 0.4391, 0.7451, 0.8714], ["O", 0.3144, 0.6662, 0.633], ["La", 0.5767, 0.5409, 0.8022], ["O", 0.8632, 0.1585, 0.9597], ["O", 0.1417, 0.0446, 0.8158], ["O", 0.9466, 0.4691, 0.962], ["La", 0.7222, 0.8184, 0.7355], ["O", 0.7653, 0.7918, 0.909], ["O", 0.9393, 0.4633, 0.6996], ["Sn", 0.3386, 0.003, 0.9358], ["Sn", 0.5493, 0.1665, 0.6549], ["O", 0.3939, 0.5669, 0.8168], ["La", 0.7444, 0.1936, 0.8016], ["O", 0.36, 0.8972, 0.9038], ["O", 0.5251, 0.0382, 0.7802], ["O", 0.4692, 0.5532, 0.9142], ["Sn", 0.6618, 0.6298, 0.9362], ["La", 0.8979, 0.0145, 0.9248], ["Sn", 0.977, 0.8306, 0.6561], ["O", 0.9523, 0.9374, 0.7612], ["La", 0.0983, 0.4112, 0.9372], ["O", 0.7377, 0.5319, 0.9082], ["La", 0.7209, 0.2317, 0.9359], ["O", 0.928, 0.3996, 0.778], ["O", 0.8613, 0.1978, 0.6344], ["O", 0.8865, 0.8333, 0.6936], ["O", 0.1813, 0.8346, 0.9586], ["La", 0.8619, 0.9428, 0.8121], ["La", 0.4081, 0.1454, 0.8013], ["O", 0.2519, 0.5991, 0.6867], ["O", 0.6619, 0.7722, 0.7855], ["O", 0.6424, 0.3536, 0.8022], ["O", 0.7013, 0.3105, 0.7356], ["La", 0.4704, 0.8017, 0.7961], ["O", 0.206, 0.3502, 0.637], ["O", 0.0411, 0.7615, 0.8792], ["O", 0.8159, 0.6664, 0.6375], ["O", 0.6651, 0.9681, 0.8254], ["O", 0.6454, 0.7914, 0.9587], ["O", 0.934, 0.9682, 0.8624], ["O", 0.6844, 0.3451, 0.6369], ["La", 0.1834, 0.0423, 0.867], ["O", 0.866, 0.7075, 0.8131], ["O", 0.3743, 0.331, 0.7809], ["O", 0.6002, 0.5389, 0.851], ["La", 0.041, 0.4048, 0.6599], ["O", 0.408, 0.6656, 0.7524], ["La", 0.1333, 0.1617, 0.7706], ["La", 0.5543, 0.992, 0.8685], ["La", 0.2494, 0.2099, 0.6731], ["O", 0.2114, 0.6907, 0.8083], ["O", 0.9661, 0.1931, 0.8069], ["La", 0.9912, 0.6491, 0.927], ["O", 0.1335, 0.4556, 0.8514], ["O", 0.5164, 0.1885, 0.9114], ["O", 0.3788, 0.1609, 0.9636], ["O", 0.3759, 0.1681, 0.6354], ["O", 0.8429, 0.6871, 0.96], ["O", 0.7411, 0.0461, 0.7401], ["O", 0.4783, 0.2055, 0.6907], ["La", 0.8223, 0.7237, 0.867], ["La", 0.2004, 0.6316, 0.7316], ["O", 0.3052, 0.862, 0.7146], ["La", 0.3457, 0.2962, 0.9289], ["La", 0.3777, 0.5074, 0.8656], ["O", 0.0026, 0.2269, 0.6876]]}, "structure_after_r2scan": {"lattice_angstrom": [[9.567, 5.524, 0.0], [-9.567, 5.524, 0.0], [0.0, 0.0, 47.081]], "sites_fractional": [["Ga", 0.0019, 0.5038, 0.5877], ["Ga", 0.1576, 0.8308, 0.5961], ["Ga", 0.9986, 0.0064, 0.5967], ["Ga", 0.1746, 0.3377, 0.5991], ["Ga", 0.3339, 0.6733, 0.5957], ["Ga", 0.3366, 0.1664, 0.5975], ["Ga", 0.5013, 0.5019, 0.5884], ["Ga", 0.6668, 0.8386, 0.5972], ["Ga", 0.4987, 0.9994, 0.5962], ["Ga", 0.6706, 0.339, 0.5976], ["Ga", 0.8337, 0.6719, 0.599], ["Ga", 0.8348, 0.1732, 0.5969], ["N", 0.1671, 0.6711, 0.5807], ["N", 0.3292, 0.9968, 0.5829], ["N", 0.171, 0.1708, 0.5836], ["N", 0.335, 0.5048, 0.5821], ["N", 0.501, 0.8367, 0.5817], ["N", 0.5028, 0.335, 0.582], ["N", 0.6688, 0.6703, 0.5825], ["N", 0.8329, 0.0057, 0.5824], ["N", 0.6654, 0.1706, 0.5828], ["N", 0.8341, 0.5057, 0.5828], ["N", 0.9951, 0.8369, 0.5824], ["N", 0.0075, 0.3382, 0.5823], ["Ga", 0.1687, 0.6695, 0.5397], ["Ga", 0.3328, 0.9993, 0.5415], ["Ga", 0.1673, 0.1669, 0.542], ["Ga", 0.3313, 0.5002, 0.5405], ["Ga", 0.5009, 0.8345, 0.541], ["Ga", 0.5, 0.3313, 0.5404], ["Ga", 0.6692, 0.6696, 0.5407], ["Ga", 0.8334, 0.0006, 0.5414], ["Ga", 0.6663, 0.1665, 0.5416], ["Ga", 0.831, 0.5009, 0.5406], ["Ga", 0.9993, 0.8342, 0.5414], ["Ga", 0.001, 0.3315, 0.5405], ["N", 0.0, 0.5, 0.5272], ["N", 0.1667, 0.8333, 0.5272], ["N", 0.0, 0.0, 0.5272], ["N", 0.1667, 0.3333, 0.5272], ["N", 0.3333, 0.6667, 0.5272], ["N", 0.3333, 0.1667, 0.5272], ["N", 0.5, 0.5, 0.5272], ["N", 0.6667, 0.8333, 0.5272], ["N", 0.5, 0.0, 0.5272], ["N", 0.6667, 0.3333, 0.5272], ["N", 0.8333, 0.6667, 0.5272], ["N", 0.8333, 0.1667, 0.5272], ["Ga", 0.0, 0.5, 0.4856], ["Ga", 0.1667, 0.8333, 0.4856], ["Ga", 0.0, 0.0, 0.4856], ["Ga", 0.1667, 0.3333, 0.4856], ["Ga", 0.3333, 0.6667, 0.4856], ["Ga", 0.3333, 0.1667, 0.4856], ["Ga", 0.5, 0.5, 0.4856], ["Ga", 0.6667, 0.8333, 0.4856], ["Ga", 0.5, 0.0, 0.4856], ["Ga", 0.6667, 0.3333, 0.4856], ["Ga", 0.8333, 0.6667, 0.4856], ["Ga", 0.8333, 0.1667, 0.4856], ["N", 0.1667, 0.6667, 0.472], ["N", 0.3333, 1.0, 0.472], ["N", 0.1667, 0.1667, 0.472], ["N", 0.3333, 0.5, 0.472], ["N", 0.5, 0.8333, 0.472], ["N", 0.5, 0.3333, 0.472], ["N", 0.6667, 0.6667, 0.472], ["N", 0.8333, 1.0, 0.472], ["N", 0.6667, 0.1667, 0.472], ["N", 0.8333, 0.5, 0.472], ["N", 0.0, 0.8333, 0.472], ["N", 1.0, 0.3333, 0.472], ["Ga", 0.1667, 0.6667, 0.4305], ["Ga", 0.3333, 1.0, 0.4305], ["Ga", 0.1667, 0.1667, 0.4305], ["Ga", 0.3333, 0.5, 0.4305], ["Ga", 0.5, 0.8333, 0.4305], ["Ga", 0.5, 0.3333, 0.4305], ["Ga", 0.6667, 0.6667, 0.4305], ["Ga", 0.8333, 1.0, 0.4305], ["Ga", 0.6667, 0.1667, 0.4305], ["Ga", 0.8333, 0.5, 0.4305], ["Ga", 0.0, 0.8333, 0.4305], ["Ga", 1.0, 0.3333, 0.4305], ["N", 0.0, 0.5, 0.4169], ["N", 0.1667, 0.8333, 0.4169], ["N", 0.0, 0.0, 0.4169], ["N", 0.1667, 0.3333, 0.4169], ["N", 0.3333, 0.6667, 0.4169], ["N", 0.3333, 0.1667, 0.4169], ["N", 0.5, 0.5, 0.4169], ["N", 0.6667, 0.8333, 0.4169], ["N", 0.5, 0.0, 0.4169], ["N", 0.6667, 0.3333, 0.4169], ["N", 0.8333, 0.6667, 0.4169], ["N", 0.8333, 0.1667, 0.4169], ["Ga", 0.0, 0.5, 0.3753], ["Ga", 0.1667, 0.8333, 0.3753], ["Ga", 0.0, 0.0, 0.3753], ["Ga", 0.1667, 0.3333, 0.3753], ["Ga", 0.3333, 0.6667, 0.3753], ["Ga", 0.3333, 0.1667, 0.3753], ["Ga", 0.5, 0.5, 0.3753], ["Ga", 0.6667, 0.8333, 0.3753], ["Ga", 0.5, 0.0, 0.3753], ["Ga", 0.6667, 0.3333, 0.3753], ["Ga", 0.8333, 0.6667, 0.3753], ["Ga", 0.8333, 0.1667, 0.3753], ["N", 0.1667, 0.6667, 0.3617], ["N", 0.3333, 1.0, 0.3617], ["N", 0.1667, 0.1667, 0.3617], ["N", 0.3333, 0.5, 0.3617], ["N", 0.5, 0.8333, 0.3617], ["N", 0.5, 0.3333, 0.3617], ["N", 0.6667, 0.6667, 0.3617], ["N", 0.8333, 1.0, 0.3617], ["N", 0.6667, 0.1667, 0.3617], ["N", 0.8333, 0.5, 0.3617], ["N", 0.0, 0.8333, 0.3617], ["N", 1.0, 0.3333, 0.3617], ["H", 0.3333, 1.0, 0.34], ["H", 0.1667, 0.1667, 0.34], ["H", 0.3333, 0.5, 0.34], ["H", 0.5, 0.8333, 0.34], ["H", 0.6667, 0.6667, 0.34], ["H", 0.6667, 0.1667, 0.34], ["H", 0.8333, 0.5, 0.34], ["H", 0.0, 0.8333, 0.34], ["H", 1.0, 0.3333, 0.34], ["Ga", 0.9941, 0.4985, 0.9997], ["Ga", 0.1696, 0.8324, 0.9975], ["Ga", 0.9992, 0.9961, 0.0071], ["Ga", 0.1729, 0.3309, 0.9998], ["Ga", 0.3271, 0.6583, 0.9997], ["Ga", 0.3348, 0.1616, 0.0011], ["Ga", 0.5035, 0.4977, 0.9994], ["Ga", 0.6572, 0.8228, 0.9978], ["Ga", 0.4957, 0.9951, 0.9969], ["Ga", 0.6642, 0.3339, 0.0072], ["Ga", 0.83, 0.6675, 0.9989], ["Ga", 0.8421, 0.1673, 0.9974], ["N", 0.1614, 0.6644, 0.0134], ["N", 0.3337, 0.995, 0.0138], ["N", 0.1675, 0.1619, 0.0146], ["N", 0.3374, 0.4968, 0.014], ["N", 0.4962, 0.831, 0.0127], ["N", 0.4967, 0.3299, 0.0155], ["N", 0.6662, 0.6655, 0.0142], ["N", 0.8289, 0.9946, 0.0124], ["N", 0.6691, 0.1652, 0.0113], ["N", 0.8301, 0.5022, 0.0146], ["N", 0.0016, 0.8299, 0.0134], ["N", 0.004, 0.3336, 0.013], ["Ga", 0.1664, 0.6669, 0.0544], ["Ga", 0.3333, 0.9983, 0.0546], ["Ga", 0.1683, 0.1679, 0.056], ["Ga", 0.3344, 0.5003, 0.0548], ["Ga", 0.499, 0.8327, 0.054], ["Ga", 0.4983, 0.3338, 0.0563], ["Ga", 0.6664, 0.6666, 0.0548], ["Ga", 0.8303, 0.9987, 0.055], ["Ga", 0.6664, 0.164, 0.0546], ["Ga", 0.8348, 0.5023, 0.0559], ["Ga", 0.0009, 0.8309, 0.0553], ["Ga", 0.0011, 0.3339, 0.0543], ["N", 0.0, 0.5, 0.0688], ["N", 0.1667, 0.8333, 0.0688], ["N", 0.0, 0.0, 0.0688], ["N", 0.1667, 0.3333, 0.0688], ["N", 0.3333, 0.6667, 0.0688], ["N", 0.3333, 0.1667, 0.0688], ["N", 0.5, 0.5, 0.0688], ["N", 0.6667, 0.8333, 0.0688], ["N", 0.5, 0.0, 0.0688], ["N", 0.6667, 0.3333, 0.0688], ["N", 0.8333, 0.6667, 0.0688], ["N", 0.8333, 0.1667, 0.0688], ["Ga", 0.0, 0.5, 0.1103], ["Ga", 0.1667, 0.8333, 0.1103], ["Ga", 0.0, 0.0, 0.1103], ["Ga", 0.1667, 0.3333, 0.1103], ["Ga", 0.3333, 0.6667, 0.1103], ["Ga", 0.3333, 0.1667, 0.1103], ["Ga", 0.5, 0.5, 0.1103], ["Ga", 0.6667, 0.8333, 0.1103], ["Ga", 0.5, 0.0, 0.1103], ["Ga", 0.6667, 0.3333, 0.1103], ["Ga", 0.8333, 0.6667, 0.1103], ["Ga", 0.8333, 0.1667, 0.1103], ["N", 0.1667, 0.6667, 0.1239], ["N", 0.3333, 1.0, 0.1239], ["N", 0.1667, 0.1667, 0.1239], ["N", 0.3333, 0.5, 0.1239], ["N", 0.5, 0.8333, 0.1239], ["N", 0.5, 0.3333, 0.1239], ["N", 0.6667, 0.6667, 0.1239], ["N", 0.8333, 1.0, 0.1239], ["N", 0.6667, 0.1667, 0.1239], ["N", 0.8333, 0.5, 0.1239], ["N", 0.0, 0.8333, 0.1239], ["N", 1.0, 0.3333, 0.1239], ["Ga", 0.1667, 0.6667, 0.1655], ["Ga", 0.3333, 1.0, 0.1655], ["Ga", 0.1667, 0.1667, 0.1655], ["Ga", 0.3333, 0.5, 0.1655], ["Ga", 0.5, 0.8333, 0.1655], ["Ga", 0.5, 0.3333, 0.1655], ["Ga", 0.6667, 0.6667, 0.1655], ["Ga", 0.8333, 1.0, 0.1655], ["Ga", 0.6667, 0.1667, 0.1655], ["Ga", 0.8333, 0.5, 0.1655], ["Ga", 0.0, 0.8333, 0.1655], ["Ga", 1.0, 0.3333, 0.1655], ["N", 0.0, 0.5, 0.1791], ["N", 0.1667, 0.8333, 0.1791], ["N", 0.0, 0.0, 0.1791], ["N", 0.1667, 0.3333, 0.1791], ["N", 0.3333, 0.6667, 0.1791], ["N", 0.3333, 0.1667, 0.1791], ["N", 0.5, 0.5, 0.1791], ["N", 0.6667, 0.8333, 0.1791], ["N", 0.5, 0.0, 0.1791], ["N", 0.6667, 0.3333, 0.1791], ["N", 0.8333, 0.6667, 0.1791], ["N", 0.8333, 0.1667, 0.1791], ["Ga", 0.0, 0.5, 0.2207], ["Ga", 0.1667, 0.8333, 0.2207], ["Ga", 0.0, 0.0, 0.2207], ["Ga", 0.1667, 0.3333, 0.2207], ["Ga", 0.3333, 0.6667, 0.2207], ["Ga", 0.3333, 0.1667, 0.2207], ["Ga", 0.5, 0.5, 0.2207], ["Ga", 0.6667, 0.8333, 0.2207], ["Ga", 0.5, 0.0, 0.2207], ["Ga", 0.6667, 0.3333, 0.2207], ["Ga", 0.8333, 0.6667, 0.2207], ["Ga", 0.8333, 0.1667, 0.2207], ["N", 0.1667, 0.6667, 0.2343], ["N", 0.3333, 1.0, 0.2343], ["N", 0.1667, 0.1667, 0.2343], ["N", 0.3333, 0.5, 0.2343], ["N", 0.5, 0.8333, 0.2343], ["N", 0.5, 0.3333, 0.2343], ["N", 0.6667, 0.6667, 0.2343], ["N", 0.8333, 1.0, 0.2343], ["N", 0.6667, 0.1667, 0.2343], ["N", 0.8333, 0.5, 0.2343], ["N", 0.0, 0.8333, 0.2343], ["N", 1.0, 0.3333, 0.2343], ["H", 0.3333, 1.0, 0.2559], ["H", 0.1667, 0.1667, 0.2559], ["H", 0.3333, 0.5, 0.2559], ["H", 0.5, 0.8333, 0.2559], ["H", 0.6667, 0.6667, 0.2559], ["H", 0.6667, 0.1667, 0.2559], ["H", 0.8333, 0.5, 0.2559], ["H", 0.0, 0.8333, 0.2559], ["H", 1.0, 0.3333, 0.2559], ["O", 0.184, 0.6262, 0.9091], ["La", 0.1427, 0.483, 0.8003], ["O", 0.3396, 0.9997, 0.842], ["La", 0.9351, 0.2789, 0.8674], ["O", 0.6432, 0.5807, 0.7385], ["O", 0.2878, 0.6196, 0.9627], ["O", 0.6676, 0.1473, 0.6842], ["La", 0.8962, 0.2953, 0.7289], ["O", 0.1064, 0.7843, 0.6336], ["O", 0.2155, 0.2055, 0.7221], ["La", 0.5237, 0.081, 0.7292], ["O", 0.1865, 0.0634, 0.918], ["O", 0.5891, 0.8354, 0.6948], ["O", 0.3647, 0.3007, 0.8719], ["O", 0.1871, 0.3049, 0.9623], ["O", 0.4533, 0.4609, 0.6876], ["O", 0.0911, 0.2672, 0.9014], ["La", 0.2059, 0.7302, 0.8636], ["O", 0.6551, 0.8338, 0.6351], ["La", 0.4741, 0.6581, 0.6645], ["La", 0.7846, 0.0262, 0.6674], ["La", 0.6058, 0.3735, 0.8724], ["O", 0.9907, 0.0091, 0.6356], ["O", 0.2448, 0.0392, 0.7667], ["O", 0.4945, 0.9987, 0.6357], ["La", 0.8047, 0.5398, 0.7677], ["O", 0.5417, 0.4765, 0.9625], ["La", 0.1087, 0.9426, 0.7251], ["La", 0.0937, 0.849, 0.7978], ["O", 0.7101, 0.2548, 0.8509], ["La", 0.374, 0.4684, 0.7351], ["La", 0.4245, 0.7669, 0.9274], ["O", 0.1357, 0.4009, 0.7497], ["O", 0.1602, 0.9614, 0.6759], ["O", 0.7452, 0.0975, 0.9021], ["La", 0.2923, 0.8382, 0.6658], ["La", 0.6716, 0.4547, 0.6982], ["O", 0.0274, 0.7308, 0.7531], ["O", 0.8931, 0.398, 0.9054], ["O", 0.4901, 0.9956, 0.9577], ["O", 0.4364, 0.7684, 0.8718], ["O", 0.3121, 0.6786, 0.6332], ["La", 0.5669, 0.569, 0.8022], ["O", 0.8609, 0.1657, 0.9589], ["O", 0.1322, 0.0712, 0.8164], ["O", 0.9413, 0.4769, 0.9624], ["La", 0.7188, 0.8444, 0.7368], ["O", 0.7735, 0.8133, 0.9117], ["O", 0.942, 0.4871, 0.6996], ["Sn", 0.3299, 0.0169, 0.9356], ["Sn", 0.5517, 0.1807, 0.6554], ["O", 0.3861, 0.5937, 0.818], ["La", 0.736, 0.2209, 0.8012], ["O", 0.3506, 0.9146, 0.9034], ["O", 0.5134, 0.0654, 0.7808], ["O", 0.4667, 0.5693, 0.9144], ["Sn", 0.6579, 0.6448, 0.9366], ["La", 0.9136, 0.0423, 0.921], ["Sn", 0.974, 0.8434, 0.6563], ["O", 0.9433, 0.9634, 0.7607], ["La", 0.0971, 0.427, 0.9363], ["O", 0.7311, 0.5493, 0.9079], ["La", 0.718, 0.242, 0.9344], ["O", 0.9216, 0.4279, 0.7766], ["O", 0.8561, 0.211, 0.6341], ["O", 0.881, 0.8524, 0.6927], ["O", 0.1744, 0.8468, 0.9585], ["La", 0.8533, 0.9708, 0.8131], ["La", 0.3983, 0.1744, 0.8018], ["O", 0.2519, 0.6134, 0.6881], ["O", 0.6524, 0.8, 0.7856], ["O", 0.6328, 0.3808, 0.8028], ["O", 0.6895, 0.3356, 0.7358], ["La", 0.4589, 0.8286, 0.7972], ["O", 0.2036, 0.3602, 0.637], ["O", 0.0301, 0.774, 0.8795], ["O", 0.8186, 0.675, 0.6376], ["O", 0.6579, 0.9963, 0.826], ["O", 0.6244, 0.7874, 0.96], ["O", 0.9287, 0.9962, 0.8651], ["O", 0.6814, 0.3581, 0.6364], ["La", 0.1792, 0.0659, 0.8669], ["O", 0.8599, 0.7425, 0.8147], ["O", 0.3631, 0.3606, 0.7802], ["O", 0.5928, 0.5631, 0.8513], ["La", 0.0387, 0.4207, 0.661], ["O", 0.3785, 0.6767, 0.7556], ["La", 0.124, 0.1874, 0.7703], ["La", 0.5495, 0.017, 0.8686], ["La", 0.2521, 0.2259, 0.6729], ["O", 0.2011, 0.7165, 0.8084], ["O", 0.9577, 0.2229, 0.8091], ["La", 0.979, 0.6555, 0.9256], ["O", 0.1278, 0.4825, 0.8505], ["O", 0.5084, 0.204, 0.9118], ["O", 0.3732, 0.1721, 0.9638], ["O", 0.3768, 0.1777, 0.6352], ["O", 0.837, 0.6941, 0.9607], ["O", 0.7272, 0.0686, 0.7423], ["O", 0.4723, 0.2194, 0.6901], ["La", 0.8143, 0.7464, 0.8675], ["La", 0.1787, 0.6477, 0.7322], ["O", 0.2965, 0.8804, 0.7151], ["La", 0.3465, 0.313, 0.9284], ["La", 0.3667, 0.5255, 0.866], ["O", 0.9905, 0.2403, 0.6879]]}, "definitions": "The barrier for holes is the channel's valence edge less the insulator's, and that for electrons is the insulator's conduction edge less the channel's. By our own rule, the glass's valence edge passes over one filled level for every 20 anions, which in oxides usually puts it 0.2 to 0.7 eV under the highest, and with nitrogen can put it further. Its conduction edge passes over up to as many empty levels that are spread over fewer than ten atoms.", "run_times": ["r²SCAN and HSE06 on the channel's crystal (4 atoms): 11 s on 16 vCPUs (Intel Xeon).", "melt, quench and vibrations of the glass with PET-MAD, 6 runs (92 atoms): 1,355 to 1,589 s each on 4 vCPUs (AMD EPYC).", "r²SCAN relaxation of the glass in the DFT code, 6 runs (92 atoms): 239 to 1,456 s each on 16 vCPUs (Intel Xeon).", "levels of the glass in the DFT code, once with HSE06 and twice with dielectric-dependent PBE0, 6 runs (92 atoms): 382 to 1,175 s each on 16 vCPUs (Intel Xeon).", "melt and quench of the insulator on the channel with PET-MAD, 10 runs (274 atoms): 1,127 to 1,970 s each on 16 vCPUs (AMD EPYC).", "r²SCAN relaxation of the stack in the DFT code, 10 runs (364 atoms): 390 to 1,751 s each on 16 vCPUs (Intel Xeon)."]}